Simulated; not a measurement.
{"formula": "Mg3RhPd2", "space_group": "P4/mmm", "property": "surface energy and work function", "of": {"face": "(1 1 0)", "termination": "Mg3RhPd2, with Mg3RhPd2 at 2.22 Å beneath it as cut"}, "method": {"name": "r²SCAN on a slab", "program": "dft", "known_error": "In our r²SCAN tests, work functions were 0.2 eV too low on average and up to 0.7 (37 faces of 16 crystals), and five elements' mean surface energies within 21% of measurement; compounds' are untested."}, "notes": ["The surface stress is rough: in our test on one face of a metal, it went from 0.8 to 1.9 N/m with the mesh and the thickness.", "The cut breaks 19.4 Mg–Pd (2.72 to 2.75 Å), 14.5 Mg–Mg (3.15 Å), 9.7 Mg–Rh (2.67 Å) and 9.7 Pd–Pd (3.15 Å) bonds per nm², for the two new faces together.", "The slab is bare and stoichiometric. A learned potential (PET-OMat) chose its cut and starting positions, from which r²SCAN relaxed it. A reconstruction may have been missed, and no other thickness was tried."], "structure": {"cell": {"a": 3.145, "c": 9.285}, "sites": [["Mg", "1a", 0, 0, 0], ["Mg", "2g", 0, 0, 0.3412], ["Rh", "1d", 0.5, 0.5, 0.5], ["Pd", "2h", 0.5, 0.5, 0.1678]], "relaxed_in": "r²SCAN", "starting_structure": "a calculated one from the Alexandria database", "slab": {"atoms": 30, "thickness_A": 11.1, "surface_cell": {"a": 4.45, "b": 9.28, "gamma": 90.0}}}, "values": {"surface_energy_J_per_m2": 1.44, "work_function_eV": 4.19, "tensile_surface_stress_averaged_over_directions_N_per_m": 1.2, "outer_atoms_move_out_from_slab_middle_A": {"Rh": -0.12, "Mg": 0.07, "Pd": -0.14}}, "ground_state": {"method": "r²SCAN", "program": "dft", "energy_above_hull_meV_per_atom": 9, "magnetic_order": "none"}, "notes_on_the_results": {"notes": ["The remaining notes are on the crystal's structure and ground state.", "The crystal lies 9 meV per atom above another structure of this formula, one built by analogy with a form of Mg₃RhCd₂, in space group Cmmm."]}, "run_times": {"this_property": ["The learned potential PET-OMat, first guess at the structure, which DFT may not use (6 atoms): 11 s on 4 vCPUs (AMD EPYC).", "The learned potential PET-OMat, screening and relaxations of candidate slabs, 3 runs (at most 112 atoms): from 28 s (1 face) to 3.3 min (14 faces) on 16 vCPUs (AMD EPYC), summing to 4.9 min.", "r²SCAN relaxation in a fixed cell, 4 runs (cell with vacuum): from 11 s (12 atoms, 144 k-points, 5 steps) to 75 s (60 atoms, 24 k-points, 4 steps) on 16 vCPUs, summing to 2.5 min.", "r²SCAN single point, 4 runs: from 23 s (12 atoms, 1,134 k-points) to 3.0 min (60 atoms, 54 k-points, cell with vacuum) on 16 vCPUs (Intel Xeon), summing to 6.0 min.", "r²SCAN single point, 4 runs: from 28 s (6 atoms, 2,268 k-points) to 97 s (6 atoms, 2,340 k-points) on 4 vCPUs (Intel Xeon), summing to 4.4 min.", "Together these used 3.9 vCPU-hours.", "These runs were for 4 cuts of its faces together."]}}